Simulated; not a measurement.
{"series": "Groups on a site of Se, in monolayer HfSe₂", "what_changes": "what is put in", "about": "These values are gathered from the members' own records, and the series may have further members that aren't given here. A pair of members is compared in the methods that have both. The methods disagree on it if two put it in opposite orders, each by more than any stated margin, and it's otherwise too close to tell if one is within that margin. Signs are counted likewise. A percentage is null where the mean size is within the margin. Agreement between methods doesn't show that they're right.", "quantities": [{"quantity": "the neutral defect's formation energy, with every element from its own phase, in eV", "methods_and_checks": ["Plane-wave DFT, of single defects or pairs in free-standing monolayers, in cells of 72 to 252 sites at Γ, with no spin–orbit coupling. Each charge's lowest shape and spin was searched for, and charged cells are corrected to a lone defect. HSE06, r²SCAN+rVV10 and rev-vdW-DF2 are relaxed on their own lattices. The screened hybrid, whose exact exchange follows the sheet's screening, is a single point on HSE06's structure. X_Y is X on a site of Y, v a vacancy, ad an adatom and i an interstitial. The levels missed their lab check, by about 15% of the gap against 12 that were measured on substrates, and ordered those no better than chance. HSE06's type of doping was right in 24 of 26 cases. No formation energy was checked against a measurement."], "members": [{"member": "CH_Se", "note": "A carrier spreads over the cell, so this value depends on the cell's size. In r²SCAN+rVV10 it moves by +0.26 eV from Γ to the zone's boundary.", "HSE06": 3.23, "r²SCAN+rVV10": 2.87, "rev-vdW-DF2": 2.49}, {"member": "NH_Se", "HSE06": -0.08}, {"member": "OH_Se", "note": "A carrier spreads over the cell, so this value depends on the cell's size. In r²SCAN+rVV10 it moves by +0.11 eV from Γ to the zone's boundary.", "HSE06": -1.53, "r²SCAN+rVV10": -1.89, "rev-vdW-DF2": -2.1}, {"member": "CN_Se", "note": "In r²SCAN+rVV10 and rev-vdW-DF2 a carrier spreads over the cell, unlike in HSE06.", "HSE06": 3.1, "r²SCAN+rVV10": 2.75, "rev-vdW-DF2": 2.41}, {"member": "CO_Se", "note": "The defect overlaps its images, so this value depends on the cell's size. In r²SCAN+rVV10 it moves by +0.14 eV from Γ to the zone's boundary.", "HSE06": 1.02, "r²SCAN+rVV10": 0.71, "rev-vdW-DF2": 0.31}, {"member": "N₂_Se", "note": "The defect overlaps its images, so this value depends on the cell's size. In r²SCAN+rVV10 it moves by +0.26 eV from Γ to the zone's boundary. In r²SCAN+rVV10 and rev-vdW-DF2 a carrier spreads over the cell, unlike in HSE06. At the charge 0, r²SCAN+rVV10 has another shape or spin than HSE06, and rev-vdW-DF2 starts from that.", "HSE06": 2.73, "r²SCAN+rVV10": 2.22, "rev-vdW-DF2": 1.62}, {"member": "NO_Se", "note": "A carrier spreads over the cell, so this value depends on the cell's size. In r²SCAN+rVV10 it moves by +0.30 eV from Γ to the zone's boundary.", "HSE06": -1.28, "r²SCAN+rVV10": -2.03, "rev-vdW-DF2": -2.47}, {"member": "O₂_Se", "note": "The defect overlaps its images, so this value depends on the cell's size. In r²SCAN+rVV10 it moves by +0.16 eV from Γ to the zone's boundary. At the charge 0 the same atoms were 0.5 eV lower as another defect, in HSE06, which isn't counted.", "HSE06": -4.02, "r²SCAN+rVV10": -4.53, "rev-vdW-DF2": -4.86}, {"member": "SH_Se", "note": "A carrier spreads over the cell, so this value depends on the cell's size. In r²SCAN+rVV10 it moves by +0.11 eV from Γ to the zone's boundary.", "HSE06": 0.72, "r²SCAN+rVV10": 0.57}]}, {"quantity": "the (+1/0) level, in eV above the middle of each method's own gap"}, {"quantity": "the (0/-1) level, in eV above the middle of each method's own gap"}]}